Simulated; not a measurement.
{"formula": "Sr2Ir2O7", "space_group": "Imma", "property": "band gap", "method": {"name": "HSE06, without phonons or spin–orbit coupling", "program": "dft", "known_error": "In our tests HSE06 left no gap in two magnets that are measured to have one of about 1 eV or more."}, "notes": ["The calculation keeps the crystal's symmetry, so it could miss a gap that needs orbitals or charges to order, or atoms to pair.", "Spin–orbit coupling, which is left out, can open a gap in a partly filled 4d or 5d shell.", "An atomic sphere holds only a third to three quarters of a 4d or 5d ion's spin.", "The remaining notes are on the crystal's structure and ground state.", "Without a U, r²SCAN can turn an insulating oxide or halide with moments into a metal.", "The magnetic orders were compared without spin–orbit coupling, which is strong on Ir, and can change which is lowest.", "r²SCAN can give a metal moments that are too large, or that the real one lacks, and can choose the wrong order."], "caution": "Some of these results are doubtful; see the notes after them.", "structure": {"cell": {"a": 7.356, "b": 10.234, "c": 7.593}, "sites": [["Sr", "4a", 0, 0, 0], ["Sr", "4c", 0.25, 0.25, 0.25], ["Ir", "4b", 0, 0, 0.5], ["Ir", "4d", 0.25, 0.25, 0.75], ["O", "4e", 0, 0.25, 0.8521], ["O", "8h", 0, 0.0928, 0.2827], ["O", "16j", 0.2028, 0.1174, 0.569]], "relaxed_in": "r²SCAN", "starting_structure": "a guess, made by putting other elements into another crystal's structure, and relaxing or resizing it with learned potentials"}, "values": {"band_gap_eV": 0.0, "sizes_of_the_largest_moments_within_atomic_spheres_μB": {"Ir": 0.88, "O": 0.23}}, "ground_state": {"method": "r²SCAN", "program": "dft", "energy_above_hull_meV_per_atom": 0, "band_gap_eV": 0.0, "band_gap_with_spin_orbit_eV": 0.0, "magnetic_order": "ferrimagnetic"}, "notes_on_the_results": {"notes": ["The bands touch, cross or nearly do, so any gap is under 0.05 eV.", "The band edges aren't followed once the gap has closed, so how far the bands overlap or have crossed is unknown.", "It isn't counted as a half-metal in HSE06: the minority spin has a gap of 1.81 eV, but the Fermi level lies at or beyond its lower edge.", "HSE06's run for the gap ends with other moments than the ground state's: the net moment per formula unit goes from 1.06 to 0.00 μB.", "The remaining notes are on the crystal's structure and ground state.", "Learned potentials relaxed some other structures of this formula and put them higher, and DFT didn't calculate them, so one may still be lower.", "By the formula's charges, its Ir has four 5d electrons, and in an octahedron spin–orbit coupling usually leaves such an ion with no moment (J = 0). So the real crystal may well have no moments on Ir, and no order of them. In our tests K₂OsBr₆ and Ba₂YIrO₆ kept their moments even with the coupling, though both are really non-magnetic (Warzanowski et al., doi:10.1103/PhysRevB.108.125120, 2023; and Hammerath et al., arXiv:1707.06027, 2017)."]}, "run_times": {"this_property": ["HSE06 single point with band energies (22 atoms, 4×4×4 k-mesh, bands at 6 k-points, spin-polarised): 11 min on 16 vCPUs (AMD EPYC).", "HSE06 single point with band energies (22 atoms, 4×4×4 k-mesh, bands at 6 k-points, spin-polarised): 5.0 min on 32 vCPUs (AMD EPYC).", "PBEsol+U single point, 6 runs (22 atoms, 2×2×2 k-mesh, spin-polarised): 10 to 16 s each on 4 vCPUs (AMD EPYC), summing to 79 s.", "PBEsol+U search for the lowest filling of the orbitals (22 atoms, 2×2×2 k-mesh, spin-polarised, light settings): 1.7 min on 4 vCPUs (AMD EPYC).", "Together these used 5.7 vCPU-hours."]}}